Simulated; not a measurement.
{"formula": "Ga2O3", "space_group": "C2/m", "property": "the electronic and static permittivities, Born charges and optical vibrations at Γ", "method": {"name": "the dielectric response, starting from the crystal as relaxed in B3LYP", "program": "our DFT code", "run_in": "B3LYP", "by_quantity": ["birefringence: B3LYP, of the electrons alone, at long wavelengths; in size", "refractive index: B3LYP, of the electrons alone, at long wavelengths"], "in_general": "Perturbation theory gives the electronic permittivity and, except in most magnets, the Born charges. Where it can't take the ground state's functional, another stands in. Harmonic vibrations give the ions' part. Against measurements, r²SCAN's electronic permittivity was typically 5% off (HSE06's 2%), at worst 31% high or 66% low, and the top frequency 3%. Across 120 crystals, r²SCAN's static permittivity was typically 4% off below 20, and 21% above. Our DFT code gives the electrons' response and force constants. A repeat uses VASP. Our own scripts take slopes where runs give only forces or Berry phases, impose symmetry and sum rules, find the modes, and apply Gonze and Lee's formulas.", "caveats": ["Our DFT code calculated the response to a field and the vibrations at Γ by perturbation theory in B3LYP, for the relaxed crystal. The force constants come from a coarser k-mesh than usual, and are corrected by the change that r²SCAN shows between the two. The field's k-mesh was a little too coarse. So the response is corrected by two thirds of the change that r²SCAN shows from that mesh to a converged one, since HSE06's electronic permittivity changed by about that share in our tests."]}, "values": {"electronic_permittivity": 3.64, "static_permittivity": 11.2, "refractive_index": 1.907, "birefringence": 0.039, "lowest_optical_vibration_at_Γ_in_cm⁻¹": 110, "highest_vibration_at_Γ_without_the_longitudinal_shift_in_cm⁻¹": 749, "highest_vibration_at_Γ_with_the_longitudinal_shift_in_cm⁻¹": 780}, "structure": {"cell": {"a": 12.402, "b": 3.068, "c": 5.852, "beta": 103.81}, "sites": [["Ga", "4i", 0.0895, 0, 0.2932], ["Ga", "4i", 0.3416, 0, 0.1865], ["O", "4i", 0.1609, 0, 0.6085], ["O", "4i", 0.1743, 0, 0.0664], ["O", "4i", 0.4961, 0, 0.7582]], "relaxed_in": "B3LYP", "starting_structure": "a measured one from the Crystallography Open Database"}, "notes_on_the_results": {"notes": ["Our DFT code calculated the response to a field and the vibrations at Γ by perturbation theory in B3LYP, for the relaxed crystal. The force constants come from a coarser k-mesh than usual, and are corrected by the change that r²SCAN shows between the two. The field's k-mesh was a little too coarse. So the response is corrected by two thirds of the change that r²SCAN shows from that mesh to a converged one, since HSE06's electronic permittivity changed by about that share in our tests. Uncorrected, its mean is 3.61.", "Electronic permittivity ε∞, with the ions held: 3.70 along b, and from 3.55 to 3.66 in the plane of a and c, with a mean of 3.64. Well below the gap and above the vibrations, the mean gives a refractive index of 1.907, and the birefringence is 0.039.", "Born charges in e, as means over directions: Ga1 +2.91 (principal values +2.62, +2.91 and +3.20), Ga2 +3.32 (principal values +2.96, +3.49 and +3.51), O1 −2.04 (principal values −2.53, −2.13 and −1.46), O2 −2.20 (principal values −2.53, −2.08 and −1.99), O3 −1.99 (principal values −2.32, −2.28 and −1.38).", "Static permittivity, with the ions free and the cell held: 11.4 along b, and from 10.3 to 12.0 in the plane of a and c, with a mean of 11.2. Of the 7.57 that the ions add to the mean, 1.67 comes from the vibration at 223 cm⁻¹ (kinetic energy 77% O and 23% Ga), 1.30 from that at 273 cm⁻¹ (91% O) and 1.12 from that at 413 cm⁻¹ (87% O and 13% Ga). The lowest vibration that adds 0.1 or more is at 153 cm⁻¹ (91% Ga), and adds 0.22. The polar vibrations' mean frequency, weighted by what each adds and taken over inverse squares, is 287 cm⁻¹.", "Optical vibrations at Γ, without the longitudinal shift, run from 110 to 749 cm⁻¹, and number 27. The lowest one's kinetic energy is 91% Ga, and the highest one's 98% O. With the field that a long polar wave brings, the highest frequency in any direction is 780 cm⁻¹, and that vibration's kinetic energy is 86% O and 14% Ga."]}, "run_times": {"this_calculation": ["Our DFT code, B3LYP DFPT Γ-point phonons with their ground state (10 atoms, 36 k-points): 8.0 min on 16 vCPUs (Intel Xeon).", "Our DFT code, r²SCAN DFPT Γ-point phonons with their ground state, 2 runs (10 atoms): 43 s (36 k-points) and 2.4 min (135 k-points) on 16 vCPUs (AMD EPYC).", "Our DFT code, B3LYP single point (10 atoms, 36 k-points): 30 s on 16 vCPUs (Intel Xeon).", "Our DFT code, B3LYP DFPT permittivity and Born charges with their ground state (10 atoms, 36 k-points): 77 s on 16 vCPUs (Intel Xeon).", "Our DFT code, r²SCAN DFPT permittivity and Born charges with their ground state (10 atoms, 36 k-points): 2.0 min on 4 vCPUs (Intel Xeon).", "Our DFT code, r²SCAN DFPT permittivity and Born charges with their ground state (10 atoms, 135 k-points, 240-point k-mesh for the field's response in a reduced basis): 85 s on 16 vCPUs (AMD EPYC).", "Together these used 3.9 vCPU-hours."]}}